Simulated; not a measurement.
{"formula": "K2PbBe2F8", "space_group": "R-3m", "property": "refractive index and optical absorption", "method": {"name": "r²SCAN with spin–orbit coupling, by independent particles, with the shift that would give HSE06's gap without the coupling, and without excitons, local fields or phonons", "program": "dft", "known_error": "In our tests it missed 15 measured gaps of compounds of Tl, Pb or Bi by 0.4 eV on average, mostly too low, and eight refractive indices were 4% too high."}, "notes": ["Each transition is smeared by 0.1 eV, which limits how well an onset is placed.", "In our tests on five halides of Tl or Pb, HSE06's gap with the coupling was 0.4 to 1.0 eV narrower than the measured one.", "The remaining notes are on the crystal's structure and ground state.", "Without spin–orbit coupling, the gap in r²SCAN of a halide of Tl or Pb is typically about 10% too narrow.", "With spin–orbit coupling a gap in r²SCAN is usually too narrow, so it needn't be nearer the real one than the gap without."], "structure": {"cell": {"a": 5.401, "c": 20.465}, "sites": [["K", "6c", 0, 0, 0.2025], ["Pb", "3a", 0, 0, 0], ["Be", "6c", 0, 0, 0.403], ["F", "6c", 0, 0, 0.3279], ["F", "18h", 0.1566, 0.8434, 0.5717]], "relaxed_in": "r²SCAN", "starting_structure": "a measured one from the Crystallography Open Database"}, "values": {"refractive_index_at_long_wavelengths": 1.54, "electronic_permittivity": 2.36, "refractive_index_at_589_nm": 1.55, "refractive_index_at_589_nm_by_polarisation": {"across c": 1.55, "along c": 1.56}, "birefringence_at_long_wavelengths": 0.013, "birefringence_at_589_nm": 0.012, "abbe_number": 54, "onset_of_direct_absorption_at_1_per_μm_eV": 6.53, "onset_above_band_gap_eV": 0.09, "onset_of_direct_absorption_at_10_per_μm_eV": 6.53, "direct_absorption_at_589_nm_per_μm": 0, "efficiency_of_an_ideal_solar_cell_0.5_μm_thick_by_direct_absorption_percent": 0.0}, "ground_state": {"method": "r²SCAN", "program": "dft", "energy_above_hull_meV_per_atom": 0, "magnetic_order": "none"}, "notes_on_the_results": {"notes": ["Every transition is moved up by 0.98 eV, which without the coupling would make the least direct gap 7.22 eV, as in HSE06. The coupling narrows r²SCAN's least direct gap by 0.69 eV, to 5.55 eV, which the shift makes 6.53 eV. It narrows r²SCAN's band gap by 0.69 eV, and the same change turns the 7.12 eV in HSE06 into 6.43 eV.", "All polarisations reach 1 per μm together, at 6.53 eV.", "Up to 14 eV, the mean ε₂, smoothed, has peaks of 2.7 at 6.6 eV, 2.1 at 8.3 eV, 3.2 at 9.6 eV and 0.79 at 12.2 eV.", "Without the coupling, by the same functional and shift, absorption would reach 1 per μm at 7.22 eV, which is 0.10 eV above its band gap of 7.12 eV; the spread between polarisations would be 1.00 eV; the index at 589 nm would be 1.54; the Abbe number would be 62.0; a film's efficiency would be 0.0%."]}, "run_times": {"this_property": ["r²SCAN single point, 2 runs (13 atoms): 6 s (108 k-points) and 9 s (245 k-points) on 4 vCPUs (AMD EPYC).", "HSE06 single point with band energies (13 atoms, 36 k-points, bands at 3 k-points): 8 s on 16 vCPUs (AMD EPYC).", "r²SCAN+SOC single point with band energies (13 atoms, 108 k-points, with a search for the band edges over many further k-points): 6 s on 16 vCPUs (AMD EPYC).", "r²SCAN+SOC single point with independent-particle optics (13 atoms, 196 k-points, 12,544-point k-mesh for the optics, 82 empty bands): 17 min on 32 vCPUs (AMD EPYC).", "r²SCAN single point with independent-particle optics (13 atoms, 196 k-points, 12,544-point k-mesh for the optics, 41 empty bands): 2.9 min on 16 vCPUs (AMD EPYC).", "r²SCAN single point with independent-particle optics (13 atoms, 108 k-points, 41 empty bands): 5.5 min on 4 vCPUs (AMD EPYC).", "Together these used 10 vCPU-hours."]}}